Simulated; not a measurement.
{"formula": "Ba2YGaTe5", "space_group": "Cmc2_1", "property": "relaxed structure and ground state", "method": {"name": "PBEsol", "program": "VASP 6.6.1", "in_general": "The crystal is relaxed with density functional theory in VASP, a plane-wave PAW code, using PBEsol, a GGA functional, with spin. DFT starts from a learned potential's guess (PET-MAD or PET-OMat) where that lies near the starting structure, and from the starting structure too where the guess goes far. A few collinear magnetic orders are tried wherever a moment survives, and the relaxation keeps the starting symmetry unless such an order lowers it. All this is at 0 K, for perfectly ordered crystals, without zero-point energy, spin–orbit coupling, a Hubbard U or long-range dispersion forces. VASP gives the energies, forces and stresses, and our own optimiser moves the atoms and the cell, with the stress corrected for the finite cutoff.", "caveats": ["Spin–orbit coupling, which is left out, may narrow or close this gap. In our tests on 257 tellurides, pooled over methods from PBE and r²SCAN to hybrids and G₀W₀, it took 0.2 eV off the gap in the median, and up to 0.6."]}, "values": {"volume_Å3_per_atom": 34.21, "density_g_per_cm3": 5.78, "formation_energy_eV_per_atom": -1.302, "band_gap_eV": 0.32, "least_direct_gap_eV": 0.32, "magnetic_order": "none"}, "structure": {"cell": {"a": 4.445, "b": 20.028, "c": 13.836}, "sites": [["Ba", "4a", 0, 0.1198, 0], ["Ba", "4a", 0, 0.127, 0.366], ["Y", "4a", 0, 0.2079, 0.6651], ["Ga", "4a", 0, 0.4388, 0.2539], ["Te", "4a", 0, 0.0482, 0.6422], ["Te", "4a", 0, 0.2939, 0.0183], ["Te", "4a", 0, 0.3115, 0.3204], ["Te", "4a", 0, 0.3554, 0.6816], ["Te", "4a", 0, 0.4987, 0.9181]], "relaxed_in": "PBEsol", "starting_structure": "a measured one from the Crystallography Open Database", "before_relaxation": {"space_group": "Cmc2_1", "cell": {"a": 4.441, "b": 20.035, "c": 14.053}, "sites": [["Ba", "4a", 0, 0.1209, 0], ["Ba", "4a", 0, 0.1275, 0.3618], ["Y", "4a", 0, 0.2049, 0.6622], ["Ga", "4a", 0, 0.4413, 0.2583], ["Te", "4a", 0, 0.0449, 0.6501], ["Te", "4a", 0, 0.296, 0.0171], ["Te", "4a", 0, 0.3128, 0.3164], ["Te", "4a", 0, 0.3527, 0.6797], ["Te", "4a", 0, 0.4982, 0.919]]}}, "measured": ["Measured at 153 K: a = 4.441 Å, b = 20.035 Å and c = 14.053 Å (Yin et al., Inorganic Chemistry, 2012; COD 4330899). The relaxed volume is 1.5% smaller. In the measured cell, the relaxed fractional coordinates put every atom within 0.14 Å of its measured place."], "notes_on_the_results": {"notes": ["Relaxed Ba₂YGaTe₅: space group Cmc2_1, 18 atoms in the primitive cell, 34.21 Å³ per atom, 5.78 g/cm³", "Neighbours: Ba1 and Ba2 have 8 Te at 3.39 to 4.13 Å [more Te from 4.68 Å]. Y has 6 Te at 2.96 to 3.21 Å [YTe₆ octahedron, angles 85 to 95°]. Ga has 4 Te (1 at 2.59, 1 at 2.71 and 2 at 2.72 Å) [GaTe₄ tetrahedron, angles 99 to 117°]. Te1 has 2 Ga at 2.72 Å (110° apart), 1 Y at 3.21 Å and 2 Ba at 3.90 and 4.13 Å. Te2 has 2 Y at 3.01 Å (95° apart) and 3 Ba (2 at 3.45 and 1 at 3.50 Å). Te3 has 1 Ga at 2.71 Å, 2 Y at 3.12 Å and 3 Ba (2 at 3.61 and 1 at 3.75 Å). Te4 has 1 Y at 2.96 Å and 4 Ba (2 at 3.39 and 2 at 3.40 Å). Te5 has 1 Ga at 2.59 Å and 4 Ba (2 at 3.43 and 2 at 3.48 Å). The shortest Y–Ga distance is 3.88 Å.", "Formation energy: −1.302 eV per atom, from bcc Ba (space group Im-3m), hcp Y (space group P6_3/mmc), α-Ga (space group Cmce) and trigonal Te (space group P3_121).", "Magnetism: no moments survive from a start with parallel spins.", "Band gap (PBEsol): 0.32 eV, direct, at Γ. Spin–orbit coupling, which is left out, may narrow or close this gap. In our tests on 257 tellurides, pooled over methods from PBE and r²SCAN to hybrids and G₀W₀, it took 0.2 eV off the gap in the median, and up to 0.6."]}, "run_times": {"this_calculation": ["VASP, PBEsol single point, 3 runs (18 atoms): from 74 s (10 k-points, spin-polarised, light settings) to 3.6 min (80 k-points) on 32 vCPUs, summing to 7.8 min.", "The learned potential PET-OMat, finite-difference Hessian to precondition DFT's relaxation (18 atoms): 10 s on 4 vCPUs (Intel Xeon).", "VASP, PBEsol relaxation (18 atoms, 20 k-points, 9 steps): 11 min on 32 vCPUs (AMD EPYC).", "VASP, PBEsol single point with band energies (18 atoms, 40 k-points, bands at 75 k-points): 6.7 min on 32 vCPUs (AMD EPYC).", "Together these used 14 vCPU-hours."]}}